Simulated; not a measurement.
{"formula": "LaRh2B2", "space_group": "Fddd", "property": "electric field gradients and quadrupole couplings", "method": {"name": "r²SCAN", "program": "dft", "known_error": "In our tests on 74 crystals, 83 quadrupole couplings of various elements lay typically 10% from the measured ones, and within 25% four times in five, though small ones can be far off."}, "notes": ["The gradients are for atoms at rest. Vzz is the tensor's principal value of largest size. A coupling is the size of eQVzz/h, for the isotope's tabulated quadrupole moment Q (Stone, IAEA, INDC(NDS)-0833, 2021)."], "caution": "Some of these results are doubtful; see the notes after them.", "structure": {"origin_choice": 2, "cell": {"a": 6.193, "b": 9.349, "c": 10.434}, "sites": [["La", "8a", 0.125, 0.125, 0.125], ["Rh", "16g", 0.125, 0.125, 0.4932], ["B", "16f", 0.125, 0.4483, 0.125]], "relaxed_in": "r²SCAN", "starting_structure": "a calculated one, made by putting other elements into a structure from the Materials Project or the Crystallography Open Database and relaxing it with the learned potential PET-OMat"}, "values": {"sites": {"La": {"Vzz_1e21_V_per_m2": 8.71, "asymmetry": 0.65, "isotope": "139La", "quadrupole_coupling_size_MHz": 43.4, "highest_NQR_line_MHz": 8.88}, "Rh": {"Vzz_1e21_V_per_m2": 7.09, "asymmetry": 0.58}, "B": {"Vzz_1e21_V_per_m2": -0.9, "asymmetry": 1.0, "isotope": "11B", "quadrupole_coupling_size_MHz": 0.879, "highest_NQR_line_MHz": 0.507}}}, "ground_state": {"method": "r²SCAN", "program": "dft", "energy_above_hull_meV_per_atom": 0, "magnetic_order": "none"}, "notes_on_the_results": {"notes": ["By Löwdin's projections, B's p orbital along the axis of Vzz holds 0.89 electrons, and the two across it 0.80 each on average. These counts move charge from anions to cations, so they compare only between sites with like neighbours, and to about 0.03 electron. In our tests an imbalance of under 0.2 electron followed the gradient poorly.", "At La and Rh, a coarser mesh of k-points may change the gradient by up to a quarter, or by 0.04 × 10²¹ V/m² where it is small.", "Where the asymmetry is near 1, Vzz's sign and axis say little."]}, "run_times": {"this_property": ["r²SCAN single point with electric field gradients, 2 runs (10 atoms): 11 s (1,215 k-points) and 20 s (2,880 k-points) on 16 vCPUs (AMD EPYC).", "r²SCAN single point (10 atoms, 576 k-points): 25 s on 4 vCPUs (AMD EPYC).", "Together these used 9.9 vCPU-minutes."]}}